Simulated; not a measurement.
{"series": "Ions by the loss of OMe from MoCp₃₋ₙ(OMe)ₙ, in the gas", "what_changes": "the number of Cp ligands that OMe replaces, n", "about": "These values are gathered from the members' own records, and the series may have further members that aren't given here. A pair of members is compared in the methods that have both. The methods disagree on it if two put it in opposite orders, each by more than any stated margin, and it's otherwise too close to tell if one is within that margin. Signs are counted likewise. A percentage is null where the mean size is within the margin. Agreement between methods doesn't show that they're right.", "quantities": [{"quantity": "the threshold at 0 K of dissociative attachment, with the electron on what is lost, in eV", "methods_and_checks": ["A threshold is the least energy that an electron has to bring for the parts at rest, with no barrier or resonance calculated, and a negative one means that the step gives out energy. Single points in PySCF, in a triple-zeta basis with diffuse functions (quadruple zeta for CCSD(T)), on ωB97X-D3(BJ) structures, with a shared spin–orbit shift and, unless the value is vertical, zero-point energy. A member may never have been made. Each ion has the lowest form that any start reached. Other isomers weren't searched for, and may lie lower. Thresholds of attachment aren't checked against measurements."], "members": [{"member": "e⁻ + MoCp2(OMe) → MoCp2 + OCH3⁻", "ωB97M-V": 1.18, "PBE0-D3(BJ)": 1.15, "r²SCAN-D4": 1.28, "B2GP-PLYP-D3(BJ)": 1.33}, {"member": "e⁻ + MoCp(OMe)2 → MoCp(OMe) + OCH3⁻", "ωB97M-V": 1.8, "PBE0-D3(BJ)": 1.67, "r²SCAN-D4": 1.8, "B2GP-PLYP-D3(BJ)": 1.73}, {"member": "e⁻ + Mo(OMe)3 → Mo(OMe)2 + OCH3⁻", "note": "The methods disagree on the spin of Mo(OMe)2: the quintet is lower in PBE0-D3(BJ) and r²SCAN-D4, by up to 0.38 eV. The relaxed Mo(OMe)2 is taken as the triplet in every method.", "ωB97M-V": 2.36, "PBE0-D3(BJ)": 2.74, "r²SCAN-D4": 2.82, "B2GP-PLYP-D3(BJ)": 2.46, "CCSD(T)": 2.43}], "agreement": {"margin": 0.05, "all methods": {"on_each_member's_sign": {"agree": 3, "disagree": 0}, "on_each_pair's_order": {"agree": 3, "disagree": 0}}, "PBE0-D3(BJ) against ωB97M-V": {"on_each_member's_sign": {"agree": 3, "disagree": 0}, "on_each_pair's_order": {"agree": 3, "disagree": 0}, "mean_difference": 0.0733, "mean_absolute_difference_as_percent_of_the_mean_size": 10.1, "mean_absolute_difference_in_changes_between_members_as_percent_of_their_mean_size": 43.2}, "r²SCAN-D4 against ωB97M-V": {"on_each_member's_sign": {"agree": 3, "disagree": 0}, "on_each_pair's_order": {"agree": 3, "disagree": 0}, "mean_difference": 0.187, "mean_absolute_difference_as_percent_of_the_mean_size": 10.5, "mean_absolute_difference_in_changes_between_members_as_percent_of_their_mean_size": 39.0}, "B2GP-PLYP-D3(BJ) against ωB97M-V": {"on_each_member's_sign": {"agree": 3, "disagree": 0}, "on_each_pair's_order": {"agree": 3, "disagree": 0}, "mean_difference": 0.06, "mean_absolute_difference_as_percent_of_the_mean_size": 6.0, "mean_absolute_difference_in_changes_between_members_as_percent_of_their_mean_size": 18.6}}}, {"quantity": "the threshold at 0 K of dissociative ionisation, in eV", "methods_and_checks": ["A threshold is the least energy that an electron has to bring for the parts at rest, with no barrier or resonance calculated, and a negative one means that the step gives out energy. Single points in PySCF, in a triple-zeta basis with diffuse functions (quadruple zeta for CCSD(T)), on ωB97X-D3(BJ) structures, with a shared spin–orbit shift and, unless the value is vertical, zero-point energy. A member may never have been made. Each ion has the lowest form that any start reached. Other isomers weren't searched for, and may lie lower. The check that follows covers only the members that are marked as within it. On 16 measured thresholds of dissociative ionisation (of halomethanes, three hydrides and three carbonyls), ωB97M-V is off by a mean of 0.25 eV (2.1%), which passes the limit of 3% that was set beforehand, as do its trends."], "members": [{"member": "e⁻ + MoCp2(OMe) → MoCp2⁺ + OCH3 + 2 e⁻", "ωB97M-V": 8.5, "PBE0-D3(BJ)": 8.33, "r²SCAN-D4": 8.5, "B2GP-PLYP-D3(BJ)": 8.73}, {"member": "e⁻ + MoCp(OMe)2 → MoCp(OMe)⁺ + OCH3 + 2 e⁻", "ωB97M-V": 9.27, "PBE0-D3(BJ)": 8.93, "r²SCAN-D4": 9.04, "B2GP-PLYP-D3(BJ)": 9.17}], "agreement": {"margin": 0.05, "all methods": {"on_each_member's_sign": {"agree": 2, "disagree": 0}, "on_each_pair's_order": {"agree": 1, "disagree": 0}}, "PBE0-D3(BJ) against ωB97M-V": {"on_each_member's_sign": {"agree": 2, "disagree": 0}, "on_each_pair's_order": {"agree": 1, "disagree": 0}, "mean_difference": -0.255, "mean_absolute_difference_as_percent_of_the_mean_size": 2.9, "mean_absolute_difference_in_changes_between_members_as_percent_of_their_mean_size": 22.1}, "r²SCAN-D4 against ωB97M-V": {"on_each_member's_sign": {"agree": 2, "disagree": 0}, "on_each_pair's_order": {"agree": 1, "disagree": 0}, "mean_difference": -0.115, "mean_absolute_difference_as_percent_of_the_mean_size": 1.3, "mean_absolute_difference_in_changes_between_members_as_percent_of_their_mean_size": 29.9}, "B2GP-PLYP-D3(BJ) against ωB97M-V": {"on_each_member's_sign": {"agree": 2, "disagree": 0}, "on_each_pair's_order": {"agree": 1, "disagree": 0}, "mean_difference": 0.065, "mean_absolute_difference_as_percent_of_the_mean_size": 1.9, "mean_absolute_difference_in_changes_between_members_as_percent_of_their_mean_size": 42.9}}}, {"quantity": "the threshold at 0 K of dissociative attachment, with the electron on what remains, in eV", "methods_and_checks": ["A threshold is the least energy that an electron has to bring for the parts at rest, with no barrier or resonance calculated, and a negative one means that the step gives out energy. Single points in PySCF, in a triple-zeta basis with diffuse functions (quadruple zeta for CCSD(T)), on ωB97X-D3(BJ) structures, with a shared spin–orbit shift and, unless the value is vertical, zero-point energy. A member may never have been made. Each ion has the lowest form that any start reached. Other isomers weren't searched for, and may lie lower. Thresholds of attachment aren't checked against measurements."], "members": [{"member": "e⁻ + MoCp2(OMe) → MoCp2⁻ + OCH3", "ωB97M-V": 2.19, "PBE0-D3(BJ)": 2.04, "r²SCAN-D4": 2.16, "B2GP-PLYP-D3(BJ)": 2.07}, {"member": "e⁻ + MoCp(OMe)2 → MoCp(OMe)⁻ + OCH3", "note": "In the reference determinant of B2GP-PLYP-D3(BJ), MoCp(OMe)⁻ is a mixture of spins (⟨S²⟩ is 1.50, against 0.75 for a pure doublet), which makes B2GP-PLYP-D3(BJ) less sure. In B2GP-PLYP-D3(BJ), MoCp(OMe)⁻ slid away from the electronic state that it started in.", "ωB97M-V": 2.86, "PBE0-D3(BJ)": 2.75, "r²SCAN-D4": 2.83, "B2GP-PLYP-D3(BJ)": 3.14}], "agreement": {"margin": 0.05, "all methods": {"on_each_member's_sign": {"agree": 2, "disagree": 0}, "on_each_pair's_order": {"agree": 1, "disagree": 0}}, "PBE0-D3(BJ) against ωB97M-V": {"on_each_member's_sign": {"agree": 2, "disagree": 0}, "on_each_pair's_order": {"agree": 1, "disagree": 0}, "mean_difference": -0.13, "mean_absolute_difference_as_percent_of_the_mean_size": 5.1, "mean_absolute_difference_in_changes_between_members_as_percent_of_their_mean_size": 6.0}, "r²SCAN-D4 against ωB97M-V": {"on_each_member's_sign": {"agree": 2, "disagree": 0}, "on_each_pair's_order": {"agree": 1, "disagree": 0}, "mean_difference": -0.03, "mean_absolute_difference_as_percent_of_the_mean_size": 1.2, "mean_absolute_difference_in_changes_between_members_as_percent_of_their_mean_size": 0.0}, "B2GP-PLYP-D3(BJ) against ωB97M-V": {"on_each_member's_sign": {"agree": 2, "disagree": 0}, "on_each_pair's_order": {"agree": 1, "disagree": 0}, "mean_difference": 0.08, "mean_absolute_difference_as_percent_of_the_mean_size": 7.9, "mean_absolute_difference_in_changes_between_members_as_percent_of_their_mean_size": 59.7}}}]}